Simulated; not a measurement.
{"material": "amorphous SiO₂/largely crystalline HfO₂ with an oxide layer of 50% La and 50% Sc", "family": "dipole layers between amorphous silica and largely crystalline hafnia", "design": {"dopant": "La", "codopant": "Sc", "share": 50}, "added_cations_1e14_per_cm2": {"La": 3.63, "Sc": 3.63}, "method": "Learned potentials made this structure. NEP89 quenched the two films, and PET-MAD relaxed them, and then, with every mass set to 25 u, melted the middle of the stack at 5000 K, held it at 3200 K for 4.5 ps, cooled it to 1400 K in 9 ps and then to 100 K, and relaxed it. r²SCAN at 500 eV (PAW, Γ point, dipole correction) then relaxed it for up to 12 steps, towards 0.12 eV/Å. Atoms tagged 0 stayed where the potentials put them, and those tagged 2 moved as one body. The undoped stacks' and crystalline oxides' values were calculated beforehand in the DFT code, with the same PAW files. A threshold shift is the vacuum step of a blank, which is the same stack with a layer of HfO₂, less this stack's.", "check_against_measurements": "This method missed its check: for six elements, differences between mean shifts were 0.32 V off, where 0.25 was allowed and predicting no change gives 0.44. That supports a large change's direction, and not its size. The other quantities are unchecked. Measured with Sc alone, in other stacks: −0.05 V for a whole film of its oxide, with fixed charge taken out (Adachi et al., ECS Transactions 11(4), 157, 2007).", "limits": "There is no silicon channel, gate metal or fixed charge, and the layer was put at the interface by hand. The potentials have no explicit long-range electrostatics. PET-MAD's energies favour large dipoles more than r²SCAN's do, so it probably exaggerates differences between layers. The slab's free faces can set its gap. The melt's height is fixed by an assumed volume for each oxide, which the added thickness mostly repeats.", "note": "This is one small glass. Its step scatters from glass to glass by 0.6 to 1.2 V, depending on the layer, so only the mean of many is a prediction. A state's shares are as the DFT code divides it among the atoms, and another division would give other shares.", "zero_of_the_shifts": "The blank only adds HfO₂ to HfO₂, which should shift nothing, yet its vacuum step lies 0.26 ± 0.05 V from that of the stack with no layer, for an unknown cause. So the zero of these shifts is unsure by about that much, and those from the blank were mostly more negative than the measured ones.", "threshold_shift_of_all_cells_V": {"mean": -0.437, "standard_error": 0.065, "cells": 128, "mean_from_the_stack_with_no_layer": -0.172}, "r2SCAN": {"vacuum_step_hafnia_less_silica_eV": -0.619, "slab_gap_eV": 4.312, "highest_filled_state_shares": {"Si": 0.01, "O": 0.94, "Hf": 0.01, "La": 0.02, "Sc": 0.02}, "lowest_empty_state_shares": {"Si": 0.0, "O": 0.41, "Hf": 0.59, "La": 0.0, "Sc": 0.0}, "threshold_shift_V": -0.002, "largest_force_left_eV_per_angstrom": 0.086, "dopants": {"La": {"effective_coordination_number": 5.97, "oxygen_bond_angstrom": 2.457, "share_of_its_oxygens_on_Si": 0.53, "share_of_its_oxygens_on_Hf": 0.37}, "Sc": {"effective_coordination_number": 4.82, "oxygen_bond_angstrom": 2.056, "share_of_its_oxygens_on_Si": 0.5, "share_of_its_oxygens_on_Hf": 0.44}}, "Si_O_Si_bridges": 41, "oxygens_on_one_Si": 14, "O_O_bonds": 0}, "structure_from_the_learned_potentials": {"cell_angstrom": [10.5, 10.5, 30.0], "elements": "Si O O Si Si O O O O Si O O O Si O Si O Si O O O O Si O Si Si Si Si O O Si O O O Si Si Si Si O O O O Si O O O Si O O O O O O O O Si O O O O O O O O O Si O Si O Si O Si O O O Hf O O Hf O Hf Hf Hf O O Hf Hf O Hf O O O Hf O Hf O O O O O Hf Hf O O Hf O Hf O O O O O O Hf Hf O O Hf O O O O O Hf O Hf O O O Hf O Hf O O O Hf Hf O O Hf O O O O O O O O O O La Sc Sc O Sc Sc La La O O O La O O", "tags": "01111010111010101101110001110011001101001000010100111111110111100010000121221121212121122221121111212221221111211112212212112222221221121211212111111111111111111111", "positions_angstrom": [[6.169, 8.598, 8.879], [2.119, 8.436, 13.82], [10.236, 3.064, 10.255], [0.248, 1.516, 13.418], [0.415, 1.287, 17.022], [3.147, 6.063, 7.12], [5.521, 5.653, 12.988], [7.966, 6.501, 6.376], [5.853, 8.178, 10.457], [8.232, 0.782, 11.704], [9.06, 7.372, 15.694], [3.481, 0.656, 8.54], [9.085, 4.415, 16.831], [1.668, 5.991, 7.81], [7.423, 9.902, 11.831], [1.436, 3.488, 6.511], [5.371, 7.09, 15.153], [2.937, 7.923, 12.563], [7.749, 8.847, 9.07], [5.172, 0.752, 13.266], [5.055, 1.184, 10.586], [2.385, 8.405, 11.12], [9.06, 3.06, 6.856], [9.16, 4.525, 7.501], [2.323, 1.757, 8.727], [1.227, 2.932, 11.003], [1.328, 5.597, 12.679], [1.174, 7.542, 10.457], [2.502, 4.258, 5.498], [5.231, 5.897, 5.72], [8.98, 7.982, 9.674], [0.925, 5.481, 14.242], [0.892, 1.212, 9.249], [1.892, 6.64, 9.29], [7.073, 8.351, 11.574], [5.234, 0.531, 14.902], [6.396, 6.218, 6.864], [5.535, 7.16, 13.557], [6.425, 4.864, 7.801], [9.197, 1.808, 7.89], [2.828, 6.281, 12.727], [5.918, 7.503, 7.719], [6.14, 3.351, 7.224], [2.119, 2.193, 7.175], [5.834, 2.175, 8.294], [2.52, 2.825, 9.958], [3.899, 4.96, 6.147], [4.508, 8.166, 12.8], [10.445, 3.09, 5.916], [4.702, 3.563, 6.475], [4.039, 4.312, 14.766], [0.538, 6.611, 11.646], [1.479, 4.225, 11.89], [6.804, 0.239, 15.296], [8.386, 7.536, 11.105], [5.547, 1.757, 12.044], [5.013, 3.198, 12.526], [8.925, 0.763, 10.251], [7.493, 2.953, 6.341], [6.718, 3.979, 14.633], [10.498, 8.54, 9.912], [9.298, 0.816, 12.922], [1.149, 1.685, 12.06], [9.209, 6.753, 8.708], [0.376, 6.528, 6.889], [5.028, 0.92, 8.958], [7.165, 1.959, 11.88], [9.854, 1.72, 9.372], [5.696, 10.062, 8.458], [9.309, 6.097, 7.259], [1.32, 4.409, 7.87], [5.348, 4.215, 13.768], [7.333, 10.148, 22.685], [9.254, 9.447, 17.189], [2.08, 2.412, 24.45], [5.584, 3.784, 22.975], [3.885, 5.981, 18.802], [0.385, 8.885, 18.996], [3.835, 6.367, 24.078], [2.15, 8.764, 20.817], [2.083, 3.782, 22.977], [5.574, 10.049, 19.28], [9.083, 9.034, 22.978], [2.121, 3.507, 20.806], [5.586, 5.222, 24.501], [7.343, 2.112, 20.392], [0.316, 7.414, 20.395], [7.332, 7.622, 22.493], [0.335, 6.369, 24.078], [0.33, 7.621, 22.493], [9.083, 7.664, 24.451], [5.541, 8.773, 20.866], [2.245, 9.977, 19.033], [5.585, 10.472, 24.5], [2.083, 4.841, 18.982], [0.344, 3.702, 18.976], [9.073, 6.225, 20.508], [1.368, 2.519, 16.566], [2.08, 7.662, 24.453], [4.949, 1.878, 15.806], [2.082, 9.033, 22.979], [7.335, 6.369, 24.077], [3.828, 7.621, 22.494], [5.559, 4.307, 17.106], [0.334, 1.12, 24.075], [0.333, 10.147, 22.687], [0.274, 2.227, 20.373], [7.228, 8.764, 18.924], [9.493, 1.35, 16.212], [2.014, 6.253, 20.474], [0.33, 2.37, 22.491], [1.553, 0.076, 17.131], [9.044, 0.987, 20.621], [9.078, 4.769, 19.015], [7.337, 7.347, 20.359], [9.083, 10.472, 24.501], [3.827, 2.37, 22.492], [5.562, 4.778, 19.082], [0.335, 4.898, 22.688], [2.084, 10.471, 24.502], [2.164, 4.873, 16.883], [5.581, 2.414, 24.446], [7.309, 5.997, 18.608], [3.837, 7.354, 20.364], [2.086, 5.221, 24.502], [3.834, 1.12, 24.076], [9.081, 2.414, 24.447], [3.834, 4.897, 22.687], [5.581, 7.663, 24.449], [9.084, 3.784, 22.975], [1.975, 0.989, 20.36], [7.334, 1.12, 24.074], [3.833, 10.146, 22.688], [9.058, 3.537, 20.806], [7.406, 3.437, 18.855], [5.583, 9.034, 22.976], [3.783, 2.135, 20.342], [7.329, 2.373, 22.49], [5.521, 3.505, 20.737], [8.949, 10.029, 19.094], [9.085, 5.222, 24.501], [9.05, 8.756, 20.797], [7.334, 4.899, 22.685], [3.894, 8.747, 18.858], [10.398, 1.147, 18.598], [4.142, 9.945, 15.323], [5.63, 6.257, 20.585], [0.771, 0.336, 14.393], [0.189, 6.243, 18.562], [1.668, 8.073, 16.404], [8.821, 9.682, 14.978], [10.409, 7.763, 17.16], [2.201, 9.754, 15.32], [6.944, 7.831, 13.12], [0.328, 4.033, 15.678], [3.803, 3.346, 16.564], [7.331, 2.43, 16.507], [2.972, 6.469, 15.43], [7.231, 0.783, 18.69], [10.453, 2.919, 14.108], [3.942, 0.737, 18.788], [7.312, 5.963, 16.08], [3.693, 3.433, 18.749], [5.593, 0.984, 20.691]]}, "structure_after_r2SCAN": {"cell_angstrom": [10.5, 10.5, 30.0], "elements": "Si O O Si Si O O O O Si O O O Si O Si O Si O O O O Si O Si Si Si Si O O Si O O O Si Si Si Si O O O O Si O O O Si O O O O O O O O Si O O O O O O O O O Si O Si O Si O Si O O O Hf O O Hf O Hf Hf Hf O O Hf Hf O Hf O O O Hf O Hf O O O O O Hf Hf O O Hf O Hf O O O O O O Hf Hf O O Hf O O O O O Hf O Hf O O O Hf O Hf O O O Hf Hf O O Hf O O O O O O O O O O La Sc Sc O Sc Sc La La O O O La O O", "tags": "01111010111010101101110001110011001101001000010100111111110111100010000121221121212121122221121111212221221111211112212212112222221221121211212111111111111111111111", "positions_angstrom": [[6.169, 8.598, 8.879], [1.98, 8.532, 13.724], [10.222, 3.094, 10.2], [0.143, 1.615, 13.346], [0.109, 1.34, 16.839], [3.147, 6.063, 7.12], [5.353, 5.721, 12.886], [7.966, 6.501, 6.376], [5.847, 8.159, 10.438], [8.13, 0.828, 11.666], [8.846, 7.414, 15.512], [3.481, 0.656, 8.54], [8.799, 4.445, 16.669], [1.668, 5.991, 7.81], [7.379, 9.913, 11.839], [1.436, 3.488, 6.511], [5.179, 7.156, 15.05], [2.842, 8.031, 12.499], [7.749, 8.847, 9.07], [4.941, 0.804, 13.2], [5.008, 1.171, 10.563], [2.331, 8.501, 11.04], [9.06, 3.06, 6.856], [9.16, 4.525, 7.501], [2.323, 1.757, 8.727], [1.206, 2.998, 10.966], [1.248, 5.683, 12.606], [1.149, 7.601, 10.393], [2.502, 4.258, 5.498], [5.231, 5.897, 5.72], [8.978, 7.989, 9.666], [0.786, 5.585, 14.143], [0.892, 1.212, 9.249], [1.892, 6.64, 9.29], [7.05, 8.357, 11.558], [5.002, 0.558, 14.828], [6.396, 6.218, 6.864], [5.378, 7.221, 13.462], [6.425, 4.864, 7.801], [9.197, 1.808, 7.89], [2.737, 6.389, 12.664], [5.918, 7.503, 7.719], [6.14, 3.351, 7.224], [2.119, 2.193, 7.175], [5.834, 2.175, 8.294], [2.505, 2.854, 9.931], [3.899, 4.96, 6.147], [4.412, 8.282, 12.718], [10.445, 3.09, 5.916], [4.702, 3.563, 6.475], [3.765, 4.349, 14.575], [0.468, 6.696, 11.568], [1.438, 4.323, 11.805], [6.571, 0.28, 15.188], [8.392, 7.574, 11.114], [5.415, 1.795, 12.011], [4.844, 3.252, 12.378], [8.841, 0.821, 10.225], [7.493, 2.953, 6.341], [6.455, 3.991, 14.507], [10.479, 8.593, 9.827], [9.225, 0.879, 12.842], [1.108, 1.762, 12.028], [9.209, 6.753, 8.708], [0.376, 6.528, 6.889], [5.028, 0.92, 8.958], [7.041, 1.971, 11.91], [9.854, 1.72, 9.372], [5.696, 10.062, 8.458], [9.309, 6.097, 7.259], [1.32, 4.409, 7.87], [5.107, 4.273, 13.633], [6.967, 10.196, 22.487], [8.938, 9.493, 17.01], [1.713, 2.46, 24.252], [5.217, 3.832, 22.777], [3.528, 6.044, 18.611], [0.034, 8.947, 18.834], [3.469, 6.415, 23.88], [1.8, 8.814, 20.631], [1.717, 3.83, 22.78], [5.221, 10.108, 19.086], [8.716, 9.082, 22.78], [1.78, 3.564, 20.609], [5.22, 5.27, 24.303], [6.984, 2.164, 20.197], [-0.042, 7.462, 20.212], [6.965, 7.67, 22.296], [-0.031, 6.417, 23.88], [-0.036, 7.669, 22.295], [8.717, 7.711, 24.253], [5.182, 8.825, 20.667], [1.897, 10.026, 18.878], [5.219, 10.52, 24.303], [1.748, 4.878, 18.826], [0.002, 3.76, 18.803], [8.721, 6.276, 20.338], [1.085, 2.568, 16.437], [1.714, 7.71, 24.255], [4.685, 1.909, 15.707], [1.716, 9.081, 22.781], [6.969, 6.417, 23.879], [3.462, 7.669, 22.296], [5.201, 4.428, 16.913], [-0.033, 1.167, 23.878], [-0.033, 10.194, 22.489], [-0.089, 2.27, 20.177], [6.875, 8.831, 18.736], [9.219, 1.385, 15.985], [1.661, 6.306, 20.292], [-0.037, 2.418, 22.293], [1.218, 0.119, 16.997], [8.686, 1.037, 20.436], [8.74, 4.825, 18.85], [6.986, 7.406, 20.162], [8.717, 10.52, 24.303], [3.46, 2.418, 22.294], [5.222, 4.841, 18.888], [-0.031, 4.946, 22.49], [1.718, 10.519, 24.304], [1.849, 4.918, 16.72], [5.214, 2.462, 24.249], [6.986, 6.065, 18.422], [3.486, 7.408, 20.169], [1.72, 5.269, 24.305], [3.467, 1.168, 23.878], [8.714, 2.462, 24.249], [3.467, 4.945, 22.49], [5.215, 7.711, 24.251], [8.717, 3.832, 22.777], [1.61, 1.049, 20.177], [6.968, 1.168, 23.876], [3.466, 10.194, 22.49], [8.694, 3.588, 20.61], [7.053, 3.505, 18.663], [5.216, 9.082, 22.779], [3.434, 2.186, 20.152], [6.962, 2.421, 22.293], [5.168, 3.557, 20.542], [8.597, 10.084, 18.902], [8.718, 5.27, 24.303], [8.69, 8.806, 20.601], [6.968, 4.947, 22.487], [3.542, 8.796, 18.665], [10.028, 1.218, 18.398], [3.948, 9.954, 15.281], [5.28, 6.313, 20.382], [0.662, 0.456, 14.33], [-0.159, 6.299, 18.386], [1.432, 8.128, 16.306], [8.567, 9.706, 14.796], [10.139, 7.829, 16.999], [2.0, 9.808, 15.246], [6.841, 7.831, 13.087], [0.112, 4.137, 15.56], [3.504, 3.392, 16.388], [7.072, 2.47, 16.366], [2.796, 6.548, 15.39], [6.882, 0.85, 18.498], [10.297, 3.037, 13.964], [3.582, 0.792, 18.62], [7.101, 5.989, 15.912], [3.368, 3.488, 18.561], [5.244, 1.03, 20.502]]}, "run_times": ["melt and quench of 2 cells with the learned potential PET-MAD, 64 runs (164 atoms): 2,180 to 5,998 s each on 4 vCPUs (AMD EPYC, Intel Xeon).", "r²SCAN relaxation, 128 runs (164 atoms): 141 to 934 s each on 16 vCPUs (AMD EPYC, Intel Xeon).", "HSE06 single point, 4 runs (164 atoms): 595 to 769 s each on 16 vCPUs (AMD EPYC, Intel Xeon)."]}